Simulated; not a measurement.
{"material": "monolayer SnS on PtTe", "family": "contacts to monolayer semiconductors", "design": {"channel": "SnS", "contact": "PtTe", "face": null}, "system": "monolayer SnS on PtTe", "channel": "SnS", "contact": "PtTe", "contact_structure": "rhombohedral", "contact_face": "(0001)", "method": "One unstrained sheet on a slab of the contact, relaxed in r²SCAN+rVV10 by our DFT code, with 0.1 eV of Gaussian smearing, from a structure that the learned potential PET-MAD had chosen and relaxed. The free sheet's HSE06 band edges, with spin–orbit shifts from r²SCAN in VASP, are placed by the electrostatic potential at the sheet's innermost atoms. The values are the cells' weighted mean.", "check_against_measurements": {"summary": "Against published spectra of 18 monolayers on clean conductors (such as those of Bruix et al.), hole barriers were 0.20 eV off (root mean square, and 0.64 at worst), and the change from one channel to another 0.13 eV off, while three monolayer transistors' electron barriers (Xing et al. and Liu et al.) were 0.16 to 0.63 eV under the calculated ones. The change from one contact to another is much less sure: in those spectra it was 0.23 eV off, no better than predicting no change (0.20), and in devices, mostly of thicker flakes that were calculated as one sheet, it was 0.34 eV off against 0.42, a gain that rests on one laboratory's series, with only 5 of 14 large calculated changes measured at half their size or more. One more measured contact gave no result, as its relaxation didn't settle. A later comparison, with one spectrum each of MoSSe, WSSe, PtTe₂, phosphorene, arsenene and PbI₂ (such as that of Sakano et al.), was worse: their hole barriers were 0.38 eV off (0.73 for phosphorene), and a change of channel 0.41 eV, against 0.73 for predicting none. Beyond those, only the dichalcogenides of Mo and W, PtSe₂, InSe and GaSe were compared. The other properties, the metallic compounds and most of the other contacts weren't.", "properties": {"electron barrier": {"bar": "missed, with an error of 0.23 eV in a change of contact in spectra, against 0.20 for predicting no change, though it met the bar in devices and, over all the spectra, for a change of channel", "least_change_taken_as_resolved": "0.45 eV"}, "hole barrier": {"bar": "missed, with an error of 0.23 eV in a change of contact in spectra, against 0.20 for predicting no change, though it met the bar in devices and, over all the spectra, for a change of channel", "least_change_taken_as_resolved": "0.45 eV"}}, "failed": {"a barrier's change between two contacts, against spectra": "an error in a change of 0.23 eV, against a bar of 0.40 and 0.20 for predicting no change, though it beat that against devices"}}, "limits": "This is an ideal, clean and static contact to an undoped sheet, unlike a metal that is evaporated straight onto one. The free sheet's edges are moved rigidly, which leaves out the contact's screening of the gap and the mixing of their states. Barriers read from transistors can be far lower. Only pure Fe, Co and Ni have spin, and no charge density wave is looked for, though a contact's free top layer can relax into one. The sheet can shift one thin slab's work function by up to about 0.3 eV.", "definitions": "The electron barrier is the sheet's conduction edge less the Fermi level, and the hole barrier the Fermi level less its valence edge. The spacing is between the two facing planes of atoms. The work of separation parts the two without letting either relax.", "free_sheet": {"structure": "puckered", "lattice_A": [3.959, 4.351], "ionisation_energy_eV": 5.134, "electron_affinity_eV": 2.996}, "values": {"electron_barrier_eV": 1.466, "hole_barrier_eV": 0.672, "work_function_of_slab_underside_eV": 4.771, "vacuum_level_change_on_adding_sheet_eV": -0.248, "rigid_work_of_separation_J_per_m2": 0.384, "spacing_between_outer_planes_A": 3.222}, "cells": [{"contact_thickness": "2 layers", "contact_strains": [0.0261, -0.0393], "area_A2": 120.58, "weight": 0.52, "values": {"electron_barrier_eV": 1.45, "hole_barrier_eV": 0.687, "work_function_of_slab_underside_eV": 4.746, "vacuum_level_change_on_adding_sheet_eV": -0.237, "rigid_work_of_separation_J_per_m2": 0.386, "spacing_between_outer_planes_A": 3.222}, "largest_force_eV_per_A": 0.007, "structure_from_learned_potential": {"cell_A": [[3.959, 0.0, 0.0], [0.0, 30.454, 0.0], [0.0, 0.0, 31.269]], "symbols": ["Sn", "Sn", "S", "S", "Sn", "Sn", "S", "S", "Sn", "Sn", "S", "S", "Sn", "Sn", "S", "S", "Sn", "Sn", "S", "S", "Sn", "Sn", "S", "S", "Sn", "Sn", "S", "S", "Te", "Te", "Te", "Te", "Te", "Te", "Te", "Te", "Te", "Pt", "Pt", "Pt", "Pt", "Pt", "Pt", "Pt", "Pt", "Pt", "Pt", "Pt", "Pt", "Pt", "Pt", "Pt", "Pt", "Pt", "Pt", "Te", "Te", "Te", "Te", "Te", "Te", "Te", "Te", "Te", "Te", "Te", "Te", "Te", "Te", "Te", "Te", "Te", "Te", "Pt", "Pt", "Pt", "Pt", "Pt", "Pt", "Pt", "Pt", "Pt", "Pt", "Pt", "Pt", "Pt", "Pt", "Pt", "Pt", "Pt", "Pt", "Te", "Te", "Te", "Te", "Te", "Te", "Te", "Te", "Te"], "positions_A": [[0.025, 0.184, 21.352], [1.982, 2.271, 24.268], [0.007, 0.506, 23.943], [1.982, 2.645, 21.705], [0.003, 4.401, 21.267], [1.959, 6.633, 24.156], [-0.007, 4.873, 23.809], [1.952, 6.981, 21.592], [-0.038, 8.721, 21.181], [2.028, 10.978, 24.076], [0.038, 9.218, 23.713], [2.071, 11.384, 21.525], [0.106, 13.155, 21.223], [2.028, 15.302, 24.163], [0.053, 13.543, 23.784], [2.022, 15.748, 21.616], [0.042, 17.528, 21.35], [2.01, 19.667, 24.269], [0.038, 17.907, 23.934], [2.007, 20.012, 21.709], [0.029, 21.746, 21.233], [2.005, 24.059, 24.051], [0.027, 22.291, 23.748], [2.005, 24.392, 21.479], [0.024, 26.139, 21.09], [1.997, 28.357, 24.054], [0.02, 26.607, 23.631], [2.0, 28.857, 21.525], [1.954, 27.086, 17.993], [0.18, 23.737, 17.983], [2.386, 20.349, 17.992], [0.608, 16.938, 17.978], [2.78, 13.562, 17.968], [1.076, 10.193, 17.978], [3.3, 6.812, 17.996], [1.519, 3.429, 17.988], [-0.253, 0.016, 17.96], [-0.028, 28.195, 16.713], [2.158, 24.834, 16.704], [0.4, 21.462, 16.719], [2.588, 18.074, 16.728], [0.802, 14.677, 16.699], [3.051, 11.3, 16.704], [1.311, 7.922, 16.721], [3.499, 4.544, 16.717], [1.722, 1.158, 16.72], [0.159, 25.948, 15.208], [2.36, 22.573, 15.215], [0.588, 19.194, 15.234], [2.765, 15.812, 15.219], [1.045, 12.42, 15.207], [3.27, 9.039, 15.219], [1.499, 5.661, 15.222], [3.684, 2.278, 15.228], [1.928, 29.338, 15.23], [2.134, 27.077, 13.942], [0.377, 23.683, 13.934], [2.564, 20.304, 13.95], [0.787, 16.934, 13.947], [3.018, 13.549, 13.938], [1.285, 10.153, 13.94], [3.473, 6.774, 13.944], [1.703, 3.394, 13.947], [-0.056, 0.01, 13.956], [0.147, 28.198, 11.062], [2.346, 24.815, 11.062], [0.587, 21.431, 11.062], [2.786, 18.047, 11.062], [1.026, 14.663, 11.062], [3.226, 11.279, 11.062], [1.466, 7.896, 11.062], [3.666, 4.512, 11.062], [1.906, 1.128, 11.062], [2.053, 29.326, 9.776], [0.293, 25.943, 9.776], [2.493, 22.559, 9.776], [0.733, 19.175, 9.776], [2.933, 15.791, 9.776], [1.173, 12.407, 9.776], [3.373, 9.024, 9.776], [1.613, 5.64, 9.776], [3.813, 2.256, 9.776], [2.2, 27.071, 8.269], [0.44, 23.687, 8.269], [2.64, 20.303, 8.269], [0.88, 16.919, 8.269], [3.08, 13.535, 8.269], [1.32, 10.152, 8.269], [3.519, 6.768, 8.269], [1.76, 3.384, 8.269], [0.0, 0.0, 8.269], [0.147, 28.198, 7.0], [2.346, 24.815, 7.0], [0.587, 21.431, 7.0], [2.786, 18.047, 7.0], [1.026, 14.663, 7.0], [3.226, 11.279, 7.0], [1.466, 7.896, 7.0], [3.666, 4.512, 7.0], [1.906, 1.128, 7.0]]}, "structure_after_dft": {"cell_A": [[3.959, 0.0, 0.0], [0.0, 30.454, 0.0], [0.0, 0.0, 31.269]], "symbols": ["Sn", "Sn", "S", "S", "Sn", "Sn", "S", "S", "Sn", "Sn", "S", "S", "Sn", "Sn", "S", "S", "Sn", "Sn", "S", "S", "Sn", "Sn", "S", "S", "Sn", "Sn", "S", "S", "Te", "Te", "Te", "Te", "Te", "Te", "Te", "Te", "Te", "Pt", "Pt", "Pt", "Pt", "Pt", "Pt", "Pt", "Pt", "Pt", "Pt", "Pt", "Pt", "Pt", "Pt", "Pt", "Pt", "Pt", "Pt", "Te", "Te", "Te", "Te", "Te", "Te", "Te", "Te", "Te", "Te", "Te", "Te", "Te", "Te", "Te", "Te", "Te", "Te", "Pt", "Pt", "Pt", "Pt", "Pt", "Pt", "Pt", "Pt", "Pt", "Pt", "Pt", "Pt", "Pt", "Pt", "Pt", "Pt", "Pt", "Pt", "Te", "Te", "Te", "Te", "Te", "Te", "Te", "Te", "Te"], "positions_A": [[0.026, 0.233, 21.237], [1.986, 2.254, 24.212], [0.007, 0.502, 23.837], [1.982, 2.684, 21.665], [0.0, 4.437, 21.203], [1.96, 6.632, 24.125], [-0.01, 4.888, 23.751], [1.942, 6.99, 21.561], [-0.048, 8.719, 21.105], [2.031, 10.965, 24.029], [0.039, 9.222, 23.638], [2.083, 11.372, 21.478], [0.122, 13.127, 21.112], [2.036, 15.304, 24.043], [0.056, 13.554, 23.654], [2.022, 15.779, 21.499], [0.039, 17.571, 21.246], [2.014, 19.638, 24.245], [0.038, 17.898, 23.848], [2.001, 20.034, 21.704], [0.019, 21.751, 21.178], [1.999, 24.074, 23.994], [0.02, 22.318, 23.689], [1.996, 24.37, 21.41], [0.013, 26.086, 20.933], [2.001, 28.352, 23.906], [0.02, 26.621, 23.452], [2.0, 28.898, 21.385], [1.945, 27.087, 17.94], [0.167, 23.736, 17.928], [2.363, 20.35, 17.931], [0.584, 16.941, 17.902], [2.752, 13.576, 17.908], [1.072, 10.193, 17.931], [3.28, 6.802, 17.942], [1.494, 3.441, 17.936], [-0.282, 0.023, 17.886], [-0.035, 28.2, 16.684], [2.147, 24.838, 16.666], [0.38, 21.468, 16.671], [2.566, 18.082, 16.677], [0.781, 14.682, 16.651], [3.047, 11.307, 16.679], [1.294, 7.924, 16.69], [3.474, 4.544, 16.667], [1.698, 1.173, 16.682], [0.149, 25.964, 15.17], [2.342, 22.58, 15.173], [0.566, 19.201, 15.185], [2.743, 15.817, 15.169], [1.045, 12.423, 15.169], [3.254, 9.048, 15.19], [1.473, 5.668, 15.182], [3.662, 2.275, 15.18], [1.92, 29.35, 15.192], [2.124, 27.093, 13.911], [0.36, 23.701, 13.912], [2.542, 20.313, 13.916], [0.765, 16.94, 13.91], [3.018, 13.55, 13.906], [1.27, 10.159, 13.915], [3.45, 6.788, 13.921], [1.681, 3.399, 13.922], [-0.063, 0.009, 13.917], [0.147, 28.198, 11.149], [2.346, 24.815, 11.149], [0.587, 21.431, 11.149], [2.786, 18.047, 11.149], [1.026, 14.663, 11.149], [3.226, 11.279, 11.149], [1.466, 7.896, 11.149], [3.666, 4.512, 11.149], [1.906, 1.128, 11.149], [2.053, 29.326, 9.876], [0.293, 25.943, 9.876], [2.493, 22.559, 9.876], [0.733, 19.175, 9.876], [2.933, 15.791, 9.876], [1.173, 12.407, 9.876], [3.373, 9.024, 9.876], [1.613, 5.64, 9.876], [3.813, 2.256, 9.876], [2.2, 27.071, 8.382], [0.44, 23.687, 8.382], [2.64, 20.303, 8.382], [0.88, 16.919, 8.382], [3.08, 13.535, 8.382], [1.32, 10.152, 8.382], [3.519, 6.768, 8.382], [1.76, 3.384, 8.382], [0.0, 0.0, 8.382], [0.147, 28.198, 7.118], [2.346, 24.815, 7.118], [0.587, 21.431, 7.118], [2.786, 18.047, 7.118], [1.026, 14.663, 7.118], [3.226, 11.279, 7.118], [1.466, 7.896, 7.118], [3.666, 4.512, 7.118], [1.906, 1.128, 7.118]]}}, {"contact_thickness": "2 layers", "contact_strains": [0.0264, -0.0121], "area_A2": 206.71, "weight": 0.48, "values": {"electron_barrier_eV": 1.482, "hole_barrier_eV": 0.656, "work_function_of_slab_underside_eV": 4.798, "vacuum_level_change_on_adding_sheet_eV": -0.26, "rigid_work_of_separation_J_per_m2": 0.382, "spacing_between_outer_planes_A": 3.221}, "largest_force_eV_per_A": 0.004, "structure_from_learned_potential": {"cell_A": [[-7.919, 8.701, 0.0], [-11.878, -13.052, 0.0], [0.0, 0.0, 31.022]], "symbols": ["Sn", "Sn", "S", "S", "Sn", "Sn", "S", "S", "Sn", "Sn", "S", "S", "Sn", "Sn", "S", "S", "Sn", "Sn", "S", "S", "Sn", "Sn", "S", "S", "Sn", "Sn", "S", "S", "Sn", "Sn", "S", "S", "Sn", "Sn", "S", "S", "Sn", "Sn", "S", "S", "Sn", "Sn", "S", "S", "Sn", "Sn", "S", "S", "Te", "Te", "Te", "Te", "Te", "Te", "Te", "Te", "Te", "Te", "Te", "Te", "Te", "Te", "Te", "Pt", "Pt", "Pt", "Pt", "Pt", "Pt", "Pt", "Pt", "Pt", "Pt", "Pt", "Pt", "Pt", "Pt", "Pt", "Pt", "Pt", "Pt", "Pt", "Pt", "Pt", "Pt", "Pt", "Pt", "Pt", "Pt", "Pt", "Pt", "Pt", "Pt", "Te", "Te", "Te", "Te", "Te", "Te", "Te", "Te", "Te", "Te", "Te", "Te", "Te", "Te", "Te", "Te", "Te", "Te", "Te", "Te", "Te", "Te", "Te", "Te", "Te", "Te", "Te", "Te", "Te", "Te", "Pt", "Pt", "Pt", "Pt", "Pt", "Pt", "Pt", "Pt", "Pt", "Pt", "Pt", "Pt", "Pt", "Pt", "Pt", "Pt", "Pt", "Pt", "Pt", "Pt", "Pt", "Pt", "Pt", "Pt", "Pt", "Pt", "Pt", "Pt", "Pt", "Pt", "Te", "Te", "Te", "Te", "Te", "Te", "Te", "Te", "Te", "Te", "Te", "Te", "Te", "Te", "Te"], "positions_A": [[-29.058, -3.876, 20.988], [-27.16, -1.709, 23.938], [-29.128, -3.464, 23.543], [-27.164, -1.265, 21.389], [-25.151, -8.196, 21.02], [-23.207, -6.062, 24.022], [-25.166, -7.826, 23.613], [-23.167, -5.682, 21.463], [-25.117, -3.911, 21.016], [-23.192, -1.712, 23.97], [-25.169, -3.459, 23.569], [-23.214, -1.318, 21.421], [-25.169, 0.479, 21.123], [-23.16, 2.679, 23.872], [-25.16, 0.914, 23.669], [-23.235, 3.018, 21.301], [-21.206, -8.177, 21.143], [-19.232, -6.024, 23.992], [-21.208, -7.803, 23.723], [-19.258, -5.69, 21.417], [-21.219, -3.908, 21.03], [-19.217, -1.69, 23.908], [-21.198, -3.454, 23.58], [-19.228, -1.336, 21.35], [-21.217, 0.386, 20.95], [-19.221, 2.668, 23.782], [-21.198, 0.898, 23.475], [-19.236, 3.051, 21.222], [-21.253, 4.772, 20.877], [-19.216, 6.996, 23.804], [-21.202, 5.252, 23.42], [-19.184, 7.427, 21.256], [-17.3, -3.911, 20.984], [-15.251, -1.683, 23.812], [-17.235, -3.454, 23.524], [-15.254, -1.294, 21.256], [-17.245, 0.432, 20.884], [-15.284, 2.654, 23.821], [-17.251, 0.895, 23.428], [-15.24, 3.064, 21.268], [-17.241, 4.804, 20.874], [-15.279, 6.974, 23.926], [-17.245, 5.232, 23.448], [-15.217, 7.394, 21.381], [-13.251, 0.491, 20.937], [-11.325, 2.646, 23.885], [-13.292, 0.89, 23.494], [-11.29, 3.083, 21.332], [-0.031, -0.115, 17.753], [-2.672, 2.778, 17.758], [-4.017, -0.989, 17.77], [-5.335, -4.777, 17.741], [-5.315, 5.682, 17.732], [-6.647, 1.892, 17.764], [-7.983, -1.876, 17.752], [-9.288, -5.634, 17.746], [-10.605, -9.402, 17.734], [-9.286, 4.792, 17.74], [-10.627, 1.022, 17.747], [-11.919, -2.749, 17.729], [-13.24, -6.484, 17.743], [-14.584, 0.161, 17.727], [-15.863, -3.604, 17.728], [-17.619, -5.106, 16.509], [-12.352, -10.92, 16.516], [-1.793, -1.628, 16.546], [-11.036, 3.286, 16.524], [-14.974, -8.013, 16.523], [-4.431, 1.269, 16.534], [-5.756, -2.502, 16.536], [-7.083, -6.277, 16.511], [-16.32, -1.353, 16.498], [-7.06, 4.158, 16.533], [-8.399, 0.393, 16.531], [-9.707, -3.38, 16.498], [-11.034, -7.14, 16.514], [-12.364, -0.484, 16.51], [-13.658, -4.241, 16.483], [-2.222, 0.615, 15.056], [-4.854, 3.521, 15.054], [-6.184, -0.248, 15.064], [-7.492, -4.018, 15.04], [-7.501, 6.419, 15.061], [-8.818, 2.651, 15.058], [-10.145, -1.12, 15.044], [-11.454, -4.894, 15.021], [-12.775, -8.663, 15.042], [-3.538, -3.147, 15.065], [-12.782, 1.779, 15.046], [-14.106, -1.989, 15.021], [-15.416, -5.764, 15.033], [-8.824, -7.792, 15.037], [-18.062, -2.864, 15.028], [-0.015, -0.03, 13.811], [-2.645, 2.876, 13.814], [-3.97, -0.89, 13.824], [-5.276, -4.655, 13.814], [-5.292, 5.777, 13.814], [-6.603, 2.012, 13.822], [-7.922, -1.752, 13.814], [-9.235, -5.528, 13.798], [-10.566, -9.302, 13.797], [-9.246, 4.912, 13.824], [-10.562, 1.144, 13.813], [-11.883, -2.626, 13.796], [-13.203, -6.407, 13.797], [-14.526, 0.277, 13.797], [-15.848, -3.506, 13.793], [-17.597, -5.027, 10.946], [-12.318, -10.828, 10.946], [-1.76, -1.547, 10.946], [-10.998, 3.384, 10.946], [-14.958, -7.928, 10.946], [-4.399, 1.354, 10.946], [-5.719, -2.417, 10.946], [-7.039, -6.188, 10.946], [-16.277, -1.257, 10.946], [-7.039, 4.254, 10.946], [-8.359, 0.483, 10.946], [-9.678, -3.287, 10.946], [-10.998, -7.058, 10.946], [-12.318, -0.387, 10.946], [-13.638, -4.157, 10.946], [-15.397, -5.704, 9.703], [-18.037, -2.804, 9.703], [-7.479, 6.478, 9.703], [-8.798, 2.707, 9.703], [-12.758, -8.605, 9.703], [-2.2, 0.677, 9.703], [-3.519, -3.094, 9.703], [-12.758, 1.837, 9.703], [-14.078, -1.934, 9.703], [-4.839, 3.577, 9.703], [-6.159, -0.193, 9.703], [-7.479, -3.964, 9.703], [-8.798, -7.734, 9.703], [-10.118, -1.064, 9.703], [-11.438, -4.834, 9.703], [0.0, 0.0, 8.218], [-2.64, 2.9, 8.218], [-3.959, -0.87, 8.218], [-5.279, -4.641, 8.218], [-5.279, 5.801, 8.218], [-6.599, 2.03, 8.218], [-7.919, -1.74, 8.218], [-9.238, -5.511, 8.218], [-10.558, -9.281, 8.218], [-9.238, 4.931, 8.218], [-10.558, 1.16, 8.218], [-11.878, -2.61, 8.218], [-13.198, -6.381, 8.218], [-14.518, 0.29, 8.218], [-15.837, -3.48, 8.218], [-17.597, -5.027, 7.0], [-12.318, -10.828, 7.0], [-1.76, -1.547, 7.0], [-10.998, 3.384, 7.0], [-14.958, -7.928, 7.0], [-4.399, 1.354, 7.0], [-5.719, -2.417, 7.0], [-7.039, -6.188, 7.0], [-16.277, -1.257, 7.0], [-7.039, 4.254, 7.0], [-8.359, 0.483, 7.0], [-9.678, -3.287, 7.0], [-10.998, -7.058, 7.0], [-12.318, -0.387, 7.0], [-13.638, -4.157, 7.0]]}, "structure_after_dft": {"cell_A": [[-7.919, 8.701, 0.0], [-11.878, -13.052, 0.0], [0.0, 0.0, 31.022]], "symbols": ["Sn", "Sn", "S", "S", "Sn", "Sn", "S", "S", "Sn", "Sn", "S", "S", "Sn", "Sn", "S", "S", "Sn", "Sn", "S", "S", "Sn", "Sn", "S", "S", "Sn", "Sn", "S", "S", "Sn", "Sn", "S", "S", "Sn", "Sn", "S", "S", "Sn", "Sn", "S", "S", "Sn", "Sn", "S", "S", "Sn", "Sn", "S", "S", "Te", "Te", "Te", "Te", "Te", "Te", "Te", "Te", "Te", "Te", "Te", "Te", "Te", "Te", "Te", "Pt", "Pt", "Pt", "Pt", "Pt", "Pt", "Pt", "Pt", "Pt", "Pt", "Pt", "Pt", "Pt", "Pt", "Pt", "Pt", "Pt", "Pt", "Pt", "Pt", "Pt", "Pt", "Pt", "Pt", "Pt", "Pt", "Pt", "Pt", "Pt", "Pt", "Te", "Te", "Te", "Te", "Te", "Te", "Te", "Te", "Te", "Te", "Te", "Te", "Te", "Te", "Te", "Te", "Te", "Te", "Te", "Te", "Te", "Te", "Te", "Te", "Te", "Te", "Te", "Te", "Te", "Te", "Pt", "Pt", "Pt", "Pt", "Pt", "Pt", "Pt", "Pt", "Pt", "Pt", "Pt", "Pt", "Pt", "Pt", "Pt", "Pt", "Pt", "Pt", "Pt", "Pt", "Pt", "Pt", "Pt", "Pt", "Pt", "Pt", "Pt", "Pt", "Pt", "Pt", "Te", "Te", "Te", "Te", "Te", "Te", "Te", "Te", "Te", "Te", "Te", "Te", "Te", "Te", "Te"], "positions_A": [[-29.058, -3.856, 20.937], [-27.157, -1.734, 23.923], [-29.136, -3.468, 23.495], [-27.171, -1.271, 21.379], [-25.144, -8.175, 20.956], [-23.207, -6.071, 23.995], [-25.166, -7.826, 23.546], [-23.163, -5.674, 21.442], [-25.13, -3.914, 20.972], [-23.177, -1.727, 23.934], [-25.167, -3.461, 23.523], [-23.219, -1.33, 21.39], [-25.175, 0.457, 21.061], [-23.162, 2.677, 23.78], [-25.162, 0.913, 23.596], [-23.249, 3.017, 21.204], [-21.201, -8.166, 21.1], [-19.22, -6.019, 23.924], [-21.203, -7.797, 23.674], [-19.258, -5.685, 21.345], [-21.229, -3.91, 20.957], [-19.196, -1.687, 23.84], [-21.183, -3.446, 23.5], [-19.226, -1.324, 21.288], [-21.228, 0.368, 20.858], [-19.222, 2.651, 23.718], [-21.207, 0.9, 23.376], [-19.238, 3.047, 21.165], [-21.254, 4.773, 20.786], [-19.227, 6.98, 23.741], [-21.207, 5.246, 23.329], [-19.19, 7.45, 21.199], [-17.308, -3.909, 20.874], [-15.242, -1.682, 23.73], [-17.227, -3.441, 23.413], [-15.245, -1.272, 21.176], [-17.243, 0.438, 20.781], [-15.28, 2.643, 23.764], [-17.247, 0.898, 23.325], [-15.229, 3.083, 21.219], [-17.244, 4.806, 20.798], [-15.293, 6.945, 23.896], [-17.258, 5.224, 23.37], [-15.225, 7.402, 21.363], [-13.243, 0.52, 20.842], [-11.325, 2.634, 23.845], [-13.294, 0.894, 23.404], [-11.285, 3.097, 21.296], [-0.031, -0.121, 17.698], [-2.677, 2.77, 17.709], [-4.028, -1.004, 17.719], [-5.349, -4.802, 17.683], [-5.309, 5.693, 17.678], [-6.654, 1.885, 17.726], [-7.99, -1.889, 17.701], [-9.304, -5.646, 17.682], [-10.609, -9.413, 17.667], [-9.287, 4.781, 17.681], [-10.638, 1.008, 17.699], [-11.91, -2.755, 17.672], [-13.242, -6.48, 17.688], [-14.591, 0.149, 17.66], [-15.845, -3.605, 17.672], [-17.615, -5.093, 16.473], [-12.359, -10.924, 16.467], [-1.798, -1.629, 16.515], [-11.039, 3.283, 16.493], [-14.972, -8.017, 16.488], [-4.437, 1.264, 16.501], [-5.763, -2.517, 16.492], [-7.096, -6.286, 16.459], [-16.324, -1.357, 16.444], [-7.051, 4.16, 16.51], [-8.404, 0.39, 16.499], [-9.706, -3.388, 16.436], [-11.043, -7.15, 16.461], [-12.367, -0.488, 16.464], [-13.65, -4.239, 16.427], [-2.234, 0.604, 15.025], [-4.858, 3.521, 15.029], [-6.186, -0.252, 15.039], [-7.491, -4.026, 14.995], [-7.495, 6.424, 15.039], [-8.812, 2.659, 15.039], [-10.142, -1.113, 15.008], [-11.451, -4.901, 14.975], [-12.788, -8.673, 15.0], [-3.536, -3.151, 15.035], [-12.781, 1.781, 15.013], [-14.108, -1.985, 14.976], [-15.413, -5.766, 15.001], [-8.834, -7.802, 14.989], [-18.073, -2.868, 14.984], [-0.028, -0.035, 13.78], [-2.663, 2.865, 13.786], [-3.98, -0.898, 13.797], [-5.272, -4.655, 13.782], [-5.293, 5.778, 13.785], [-6.607, 2.011, 13.801], [-7.924, -1.752, 13.786], [-9.237, -5.534, 13.761], [-10.582, -9.308, 13.761], [-9.241, 4.918, 13.799], [-10.556, 1.156, 13.788], [-11.882, -2.624, 13.767], [-13.21, -6.411, 13.764], [-14.527, 0.283, 13.762], [-15.854, -3.508, 13.762], [-17.597, -5.027, 11.02], [-12.318, -10.828, 11.02], [-1.76, -1.547, 11.02], [-10.998, 3.384, 11.02], [-14.958, -7.928, 11.02], [-4.399, 1.354, 11.02], [-5.719, -2.417, 11.02], [-7.039, -6.188, 11.02], [-16.277, -1.257, 11.02], [-7.039, 4.254, 11.02], [-8.359, 0.483, 11.02], [-9.678, -3.287, 11.02], [-10.998, -7.058, 11.02], [-12.318, -0.387, 11.02], [-13.638, -4.157, 11.02], [-15.397, -5.704, 9.786], [-18.037, -2.804, 9.786], [-7.479, 6.478, 9.786], [-8.798, 2.707, 9.786], [-12.758, -8.605, 9.786], [-2.2, 0.677, 9.786], [-3.519, -3.094, 9.786], [-12.758, 1.837, 9.786], [-14.078, -1.934, 9.786], [-4.839, 3.577, 9.786], [-6.159, -0.193, 9.786], [-7.479, -3.964, 9.786], [-8.798, -7.734, 9.786], [-10.118, -1.064, 9.786], [-11.438, -4.834, 9.786], [0.0, 0.0, 8.324], [-2.64, 2.9, 8.324], [-3.959, -0.87, 8.324], [-5.279, -4.641, 8.324], [-5.279, 5.801, 8.324], [-6.599, 2.03, 8.324], [-7.919, -1.74, 8.324], [-9.238, -5.511, 8.324], [-10.558, -9.281, 8.324], [-9.238, 4.931, 8.324], [-10.558, 1.16, 8.324], [-11.878, -2.61, 8.324], [-13.198, -6.381, 8.324], [-14.518, 0.29, 8.324], [-15.837, -3.48, 8.324], [-17.597, -5.027, 7.101], [-12.318, -10.828, 7.101], [-1.76, -1.547, 7.101], [-10.998, 3.384, 7.101], [-14.958, -7.928, 7.101], [-4.399, 1.354, 7.101], [-5.719, -2.417, 7.101], [-7.039, -6.188, 7.101], [-16.277, -1.257, 7.101], [-7.039, 4.254, 7.101], [-8.359, 0.483, 7.101], [-9.678, -3.287, 7.101], [-10.998, -7.058, 7.101], [-12.318, -0.387, 7.101], [-13.638, -4.157, 7.101]]}}], "run_times": ["starting structure from the learned potential PET-MAD, 2 runs (100 to 168 atoms): 52 to 60 s each on 16 vCPUs (AMD EPYC).", "r²SCAN+rVV10 relaxation in our DFT code, 2 runs (100 to 168 atoms): 1,370 to 2,511 s each on 60 vCPUs (Intel Xeon).", "r²SCAN+rVV10 single point in our DFT code, 2 runs (100 to 168 atoms): 394 to 660 s each on 60 vCPUs (AMD EPYC, Intel Xeon).", "r²SCAN+rVV10 single points on the whole and its two parts in our DFT code, 2 runs (100 to 168 atoms): 364 to 634 s each on 60 vCPUs (AMD EPYC, Intel Xeon)."]}